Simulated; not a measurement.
{"formula": "BaIrO5", "space_group": "P-1", "property": "Bader charges", "method": {"name": "r²SCAN, with Bader's analysis of the density", "program": "our DFT code", "known_error": "In our tests on over 100 crystals, our DFT code's and VASP's mean charges of an element differed by 0.01 e in the median, and by about 0.3 e at most, in perchlorates, where our DFT code's match a calculation with all the electrons."}, "notes": ["Sites are numbered by element in the order of the structure's list, and are given only where an element's atoms differ by 0.05 e or more.", "A Bader charge is not an oxidation state: in a salt it's usually smaller, and in an alloy it also counts how the atoms share the space.", "Our own script averages the atoms' charges, and gives any maximum of the density on a bond between two like atoms of a non-metal or metalloid to those atoms.", "The values leave out spin–orbit coupling.", "The remaining notes are on the crystal's structure and ground state.", "The ground state's two gaps alone don't show whether spin–orbit coupling has inverted the bands.", "r²SCAN can choose the wrong magnetic order, or give one to a crystal that really has none."], "caution": "The crystal's structure or ground state is in some doubt; see the notes after the results.", "values": {"mean_charges_e": {"Ba": 1.7, "Ir": 2.55, "O": -0.85}, "charges_of_unlike_sites_e": {"O1": -0.84, "O2": -0.79, "O3": -0.92, "O4": -0.85, "O5": -0.85}, "mean_basin_volumes_Å3": {"Ba": 22.5, "Ir": 9.7, "O": 12.9}}, "structure": {"cell": {"a": 4.829, "b": 5.958, "c": 6.913, "alpha": 78.86, "beta": 83.51, "gamma": 89.91}, "sites": [["Ba", "2i", 0.1154, 0.2105, 0.1823], ["Ir", "2i", 0.4539, 0.6832, 0.3132], ["O", "2i", 0.1787, 0.7108, 0.1503], ["O", "2i", 0.2614, 0.8355, 0.4815], ["O", "2i", 0.2837, 0.396, 0.4865], ["O", "2i", 0.343, 0.0675, 0.8244], ["O", "2i", 0.3587, 0.5126, 0.8224]], "relaxed_in": "r²SCAN", "starting_structure": "a calculated one from the Alexandria database"}, "ground_state": {"method": "r²SCAN", "program": "our DFT code", "energy_above_hull_meV_per_atom": 127, "magnetic_order": "antiferromagnetic"}, "notes_on_the_results": {"notes": ["The remaining notes are on the crystal's structure and ground state.", "In r²SCAN, a gap as narrow as this crystal's is often half the real one, or less."]}, "run_times": {"this_property": ["Our DFT code, r²SCAN single point with Bader charges (28 atoms, 120 k-points, spin-polarised): 56 s on 16 vCPUs (AMD EPYC)."]}}